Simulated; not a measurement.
{"formula": "BiBr2Cl", "space_group": "C2/m", "property": "refractive index and optical absorption", "method": {"name": "r²SCAN with spin–orbit coupling, by independent particles, with the shift that would give HSE06's gap without the coupling, and without excitons, local fields or phonons", "program": "dft", "known_error": "In our tests it missed 15 measured gaps of compounds of Tl, Pb or Bi by 0.4 eV on average, mostly too low, and eight refractive indices were 4% too high."}, "notes": ["Each transition is smeared by 0.1 eV, which limits how well an onset is placed.", "Local fields would lower the index and the absorption most for light polarised perpendicular to its layers. In our tests on four layered semiconductors, that index less the one within the layers was 0.2 to 0.6 too high, so a large birefringence may be half the real one, and a small one many times too small or of the wrong sign.", "The remaining notes are on the crystal's structure and ground state.", "Without spin–orbit coupling, the gap in r²SCAN+rVV10 of a compound of Pb, Bi or Po can be far wider than the real one, as it is in PbTe and Bi₂Te₃.", "With spin–orbit coupling a gap in r²SCAN+rVV10 is usually too narrow, so it needn't be nearer the real one than the gap without."], "caution": "The crystal's structure or ground state is in some doubt; see the notes after the results.", "values": {"refractive_index_at_long_wavelengths": 2.28, "electronic_permittivity": 5.18, "refractive_index_at_589_nm": 2.48, "refractive_index_at_589_nm_by_polarisation": {"at 43° from c": 2.38, "along b": 2.45, "at 23° from a": 2.61}, "birefringence_at_long_wavelengths": 0.153, "birefringence_at_589_nm": 0.228, "abbe_number": 6.4, "onset_of_direct_absorption_at_1_per_μm_eV": 2.79, "onset_above_band_gap_eV": 0.09, "onset_of_direct_absorption_at_10_per_μm_eV": 3.05, "direct_absorption_at_589_nm_per_μm": 0, "efficiency_of_an_ideal_solar_cell_0.5_μm_thick_by_direct_absorption_percent": 6.8}, "structure": {"cell": {"a": 7.15, "b": 12.079, "c": 6.732, "beta": 110.19}, "sites": [["Bi", "4g", 0, 0.1661, 0], ["Br", "8j", 0.2465, 0.1671, 0.7414], ["Cl", "4i", 0.2235, 0, 0.2469]], "relaxed_in": "r²SCAN+rVV10", "starting_structure": "a calculated one, made by putting other elements into a structure from the Materials Project or the Crystallography Open Database and relaxing it with the learned potential PET-OMat"}, "ground_state": {"method": "r²SCAN+rVV10", "program": "dft", "energy_above_hull_meV_per_atom": 13, "magnetic_order": "none"}, "notes_on_the_results": {"notes": ["Every transition is moved up by 0.43 eV, which without the coupling would make the least direct gap 3.71 eV, as in HSE06. The coupling narrows r²SCAN's least direct gap by 0.91 eV, to 2.36 eV, which the shift makes 2.79 eV. It narrows r²SCAN's band gap by 0.90 eV, and the same change turns the 3.60 eV in HSE06 into 2.70 eV.", "All polarisations reach 1 per μm together, at 2.79 eV.", "Up to 10 eV, the mean ε₂, smoothed by 0.1 eV, has peaks of 4.8 at 3.3 eV and 6.3 at 6.0 eV.", "Sunlight (AM1.5G) offers 4.0 mA/cm² above the band gap of 2.70 eV, of which a film 500 nm thick on a mirror, with no reflection at its front, absorbs 3.1 by direct transitions. With only the radiative loss of a perfect absorber with that gap, a film's efficiency would be 6.8%.", "Without the coupling, by the same functional and shift, absorption would reach 1 per μm at 3.75 eV, which is 0.15 eV above its band gap of 3.60 eV; the spread between polarisations would be 0.27 eV; the index at 589 nm would be 2.31; the Abbe number would be 13.4; a film's efficiency would be 0.4%.", "The remaining notes are on the crystal's structure and ground state.", "Learned potentials relaxed some other structures of this formula and put them higher, and DFT didn't calculate them, so one may still be lower."]}, "run_times": {"this_property": ["r²SCAN single point, 2 runs (8 atoms): 10 s (36 k-points) and 23 s (135 k-points) on 4 vCPUs (Intel Xeon).", "r²SCAN single point with band energies, 3 runs (8 atoms, 36 k-points): from 15 s (bands at 27 k-points) to 19 s (bands at 70 k-points) on 4 vCPUs (Intel Xeon), summing to 50 s.", "HSE06 single point with band energies (8 atoms, 3×3×3 k-mesh, bands at 9 k-points): 12 s on 16 vCPUs (AMD EPYC).", "r²SCAN+SOC single point with band energies (8 atoms, 36 k-points, with a search for the band edges over many further k-points): 7 s on 16 vCPUs (AMD EPYC).", "r²SCAN+SOC single point with independent-particle optics (8 atoms, 4×4×4 k-mesh, 12×12×12 k-mesh for the optics, 168 bands): 4.3 min on 16 vCPUs (AMD EPYC).", "r²SCAN single point with independent-particle optics (8 atoms, 4×4×4 k-mesh, 12×12×12 k-mesh for the optics, 84 bands): 48 s on 16 vCPUs (AMD EPYC).", "r²SCAN single point with independent-particle optics (8 atoms, 80 k-points, 84 bands, k·p interpolation between the k-points): 61 s on 4 vCPUs (Intel Xeon).", "Together these used 97 vCPU-minutes."]}}